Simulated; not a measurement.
{"title": "H₂O breaking the Ge–Si dimer bond of (*Ge)(*Si)(*SiH)Ge(OH), with a second H₂O as the proton's relay, on Si₀.₅Ge₀.₅(100)-(2×1), with one H on each dimer atom, at site 5", "sort": "cleavage of a dimer bond", "process": "chemical etching, by neutral molecules or atoms in a vacuum, with no ions, light or solvent", "equation": "(*Ge)(*Si)(*SiH)Ge(OH) + H₂O(g) + H₂O(g) → (*Ge)(*Si)Ge(OH)₂ + *SiH₂ + H₂O(g)", "notation": "A star marks an atom that is bound to the rest of the solid, a dot a dangling bond, and (g) one molecule or atom in the gas.", "surface": "Si₀.₅Ge₀.₅(100)-(2×1), with one H on each dimer atom. On the reacting Ge atom, OH took the place of H.", "molecules": ["H₂O, water"], "series": [{"series": "A molecule breaks one of a surface atom's bonds (the etchant: H₂O; the surface: Si₀.₅Ge₀.₅(100)-(2×1), with one H on each dimer atom; the site: 5; the bond: to *SiH (a dimer bond); the atom's end groups: (OH); the atom's bonds to the solid: 3)", "what_changes": "the proton's relay", "here": "H₂O"}, {"series": "A molecule breaks one of a surface atom's bonds (the etchant: H₂O; the proton's relay: H₂O; the surface: Si₀.₅Ge₀.₅(100)-(2×1), with one H on each dimer atom; the site: 5; the atom's end groups: (OH); the atom's bonds to the solid: 3; the kind of bond: one to the solid)", "what_changes": "the bond", "here": "to *SiH (a dimer bond)"}, {"series": "A molecule breaks one of a surface atom's bonds (the etchant: H₂O; the proton's relay: H₂O; the atom's end groups: (OH); the atom's bonds to the solid: 3; the kind of bond: one to the solid)", "what_changes": "the surface and its site, and where an atom has unlike bonds the one that breaks", "here": "Si₀.₅Ge₀.₅(100)-(2×1), with one H on each dimer atom; site 5; (*Ge)(*Si)(*SiH)Ge(OH); bond to *SiH (a dimer bond)"}, {"series": "A molecule breaks one of a surface atom's bonds (the etchant: H₂O; the proton's relay: H₂O; the surface: Si₀.₅Ge₀.₅(100)-(2×1), with one H on each dimer atom; the site: 5; the atom's end groups at first: (OH); the kind of bond: one to the solid; the earlier steps' gas: H₂O)", "what_changes": "the number of earlier steps on that atom, and where an atom has unlike bonds the one that breaks", "here": "0, (*Ge)(*Si)(*SiH)Ge(OH), bond to *SiH (a dimer bond)"}], "method": {"slab": "The slab was cut from the bulk crystal, with 7 atomic layers and an H-capped back. The lowest 2 layers and their H are held. For this record DFT relaxed all but the 32 held atoms of the slab's 81 (Ge₂₈Si₂₈H₂₄O), in a periodic cell of 11.07 by 11.07 Å at 90° (1.22 nm²) that is 27.5 Å high. The cell's sides and the held atoms' places were set beforehand, with our DFT code, another plane-wave PAW code.", "dft": "Plane-wave PAW DFT in VASP 6.6.1, with a cutoff of 500 eV, a 2×2 mesh of k-points shifted from Γ by 0.5 and 0.5 of a step, Gaussian smearing of 0.01 eV and a dipole correction. Each gas is one molecule in a box, at the same cutoff. The PAW datasets are VASP's Ge_GW, Ge_d, H_GW, O_GW_new and Si, whose projectors are applied in real space on slabs. Of an element's two, the one with the d shell as valence is for its atoms in the bonds that the search named, those that leave, those bound to N, O or F before the step, and a gas's. Structures were converged on r²SCAN+rVV10's own forces, to 0.03 eV/Å unless a doubt says otherwise, by our optimiser, in which a learned potential only chooses the next point. Each energy is then a single point from a fresh start, with its total moment held at a whole number. Where a closed shell on a slab had orbitals that polarise easily, or a narrow gap, a start with opposed moments was tried too, and a triplet if that won, if the gap was narrow or, in r²SCAN+rVV10, if one atom had filled and empty levels close together. A molecule with a small gap was tried at other total moments. Other methods began from r²SCAN+rVV10's moments, and on a slab kept an open shell's total. The lowest state is given, and that search can miss a lower one. The values in HSE06-D3(BJ), rev-vdW-DF2 and RPBE are such single points on r²SCAN+rVV10's structures, and not those methods' own minima or saddles. RPBE has no dispersion term, so can put a state that dispersion binds, as it does a large adsorbed molecule, far too high. Short launches in RPBE start each run, seed its spins, and print the charges of r²SCAN+rVV10's orbitals, which they then hold still. Their energies and forces, of which VASP can warn, aren't used. HSE06's exact exchange is on VASP's coarser grid (PRECFOCK = Fast), which by an estimate puts about 1% of such cases off by 0.02 to 0.05 eV, or over 10% of a small value.", "search": "Paths were searched with the potential PET-MAD (PET-MAD-S 1.6, learned from r²SCAN without spin), with D3(BJ) added. From 1 choice of reacting atoms it relaxed 179 poses with the bonds half made, tried to climb from 26 of them to saddles, and drove the bonds from 16 other starts, and found 12 paths, repeats included. 5 of the lowest paths were then tried in DFT. The record gives one that runs downhill from the gas if there is one, and otherwise the lowest, preferring those without side reactions. Each saddle has a negative curvature in DFT, and was followed down on both sides. A lower path, or another reaction altogether, may exist. Any barrier between the gas and the path's start wasn't searched for in DFT. Beside those counts, a second search from 40 new starts, with another learned potential, offered DFT two further paths. The path that is given came from it. The lowest product was also sought by a second search, from new starts. Adsorbed forms were then sought again, by 236 relaxations on PET-MAD, this time also keeping those in which a proton passes to a base. DFT relaxed none of the new forms. DFT also relaxed an adsorbed form that an earlier search had met on this surface, for this step or another. That gave the adsorbed complex.", "clusters": "A value “on a cluster” is the slab's in HSE06-D3(BJ), plus the named method's less HSE06-D3(BJ)'s on H18Ge3O3Si6, which is cut from each structure around the reacting atoms, with H on its 12 cut bonds. A gas is its own cluster. Those runs are PySCF's, all-electron and scalar-relativistic (X2C), with density fitting and no counterpoise correction. The functionals are in x2c-TZVPPall with added diffuse functions, and the VV10 and rVV10 terms are evaluated on densities that were converged without them. Whatever the cluster leaves out, such as most of a molecule's binding by dispersion, stays the hybrid's. As a test of the cut, the change from r²SCAN+rVV10 to HSE06-D3(BJ) in the reaction energy differs by 0.02 eV between cluster and slab, or 4% of that value. In six steps of deposition, ωB97M-V's values on a cluster lay a mean 0.07 eV (6%) from its values on the whole slab in our DFT code, mostly binding more, and 0.19 eV (25%) for one adsorption.", "zero_point_terms": "They are harmonic, from the vibrations of 15 atoms at and around the reacting bonds, with all the others held. DFT's are from central differences of 0.03 Å, which soften the turning of an X–H, so that a free H₂'s or HF's reads up to about 200i cm⁻¹. "}, "known_errors": ["Where 17 saddles from the same search were set against experiments, mostly for small molecules on silicon and metals, r²SCAN+rVV10's energy from the gas was off by 0.38 eV on average (70% of their mean size), and too low in 16. Against seven measured activation energies of eliminations from silanes, halodisilanes and germanes in the gas, r²SCAN+rVV10 with zero-point terms was off by 0.18 eV on average (8%), and missed our mark on the changes between like reactions (0.28 eV off, or about 100% of their mean size). On those molecules ωB97M-V (7%) and CCSD(T) (5%) met our marks. The highest step of one atom's removal didn't predict the measured activation energies of eight whole etches of Si and SiO₂, and missed our mark. Three of those, all by halogens or their atoms, had a stage for which no path to a stable product was found, and the other five were off by 0.8 eV on average (about 80%). These checks, and any counts of repeated searches, are from calculations in our DFT code, another code. The quickest 26 of 28 steps that were searched afresh in both codes had the same sort of outcome, though in one a search found only a part of the path. Their r²SCAN+rVV10 barriers and other energies differed by a mean 0.018 eV (under 2%), and by at most 0.05 eV but for two reaction energies (0.13 and 0.28 eV), whose searches probably found different products. The other 2 weren't compared.", "In a random 44 steps with a whole barrier, a harder search from another seed moved that by a mean 0.04 eV (3%), and lowered no highest saddle by over 0.05 eV, but in two it found only a barrier 0.3 or 0.5 eV (5 or 48%) higher. Of eight with a partial or stray path, it lowered one by 1.05 eV (75% of those barriers' mean). Of 11 with no barrier, it gave a saddle in one. ", "Energies are electronic ones, extrapolated to no smearing, with no zero-point, thermal or entropy terms and no spin–orbit coupling. They hold for this slab and coverage, and the slab's size wasn't varied for this case.", "A lower adsorbed form may still lie nearby. "], "doubts": ["The alloy is one random arrangement, with each layer half Ge and every dimer Si–Ge, whereas Ge gathers at a real face.", "Some of these results are doubtful; see the notes after them."], "reacting_bonds": {"mechanism_searched": "The reacting Ge atom gains OH, and the Si atom from which it parts gains H. The proton goes by way of a second H₂O, which takes it and gives up one of its own.", "site_and_mechanism": "by a relay", "bonds_to_form": ["Ge54–O82", "O85–H83", "Si55–H86"], "bonds_to_break": ["O82–H83", "O85–H86", "Ge54–Si55"]}, "outcome": "One saddle was found on the path.", "values": [{"quantity": "barrier, for a part of the step", "definition": "The energy of the saddle less that of the adsorbed complex. The path itself starts 0.34 eV above the latter, and no barrier between those two was calculated.", "eV": {"r²SCAN+rVV10": 1.51, "HSE06-D3(BJ)": 1.51, "rev-vdW-DF2": 1.4, "RPBE": 1.5, "ωB97M-V on a cluster": 1.61}, "agreement": "The slab's 3 methods with dispersion span 0.11 eV, or 7% of r²SCAN+rVV10's value.", "zero_point_term_to_add_eV": {"r²SCAN+rVV10": -0.12}}, {"quantity": "saddle's energy from the gas, for a part of the step", "definition": "The energy of the saddle less that of the reactants apart. It's negative where the saddle lies below the gas's level.", "eV": {"r²SCAN+rVV10": 0.48, "HSE06-D3(BJ)": 0.6, "rev-vdW-DF2": 0.49, "RPBE": 1.4, "ωB97M-V on a cluster": 0.69}, "agreement": "The slab's 3 methods with dispersion agree on the sign, and span 0.12 eV, or 25% of r²SCAN+rVV10's value. RPBE, without dispersion, has the same sign as r²SCAN+rVV10.", "zero_point_term_to_add_eV": {"r²SCAN+rVV10": 0.07}}, {"quantity": "reverse barrier, for a part of the step", "definition": "The energy of the saddle less that of the path's end.", "eV": {"r²SCAN+rVV10": 1.29, "HSE06-D3(BJ)": 1.24, "rev-vdW-DF2": 1.16, "RPBE": 1.27, "ωB97M-V on a cluster": 1.46}, "agreement": "The slab's 3 methods with dispersion span 0.13 eV, or 10% of r²SCAN+rVV10's value.", "zero_point_term_to_add_eV": {"r²SCAN+rVV10": -0.01}}, {"quantity": "adsorption energy", "definition": "The energy of the adsorbed complex less that of the reactants apart. It's negative where the gas binds, before it reacts. Only places near the reacting sites were searched.", "eV": {"r²SCAN+rVV10": -1.03, "HSE06-D3(BJ)": -0.91, "rev-vdW-DF2": -0.91, "RPBE": -0.1, "ωB97M-V on a cluster": -0.92}, "agreement": "The slab's 3 methods with dispersion agree on the sign, and span 0.12 eV, or 12% of r²SCAN+rVV10's value. RPBE, without dispersion, has the same sign as r²SCAN+rVV10.", "zero_point_term_to_add_eV": {"r²SCAN+rVV10": 0.2}}, {"quantity": "reaction energy", "definition": "The energy of the products apart less that of the reactants apart. It's negative where the step releases energy. The surface after was relaxed from this path's end, and may not be in its lowest form.", "eV": {"r²SCAN+rVV10": -0.4, "HSE06-D3(BJ)": -0.26, "rev-vdW-DF2": -0.31, "RPBE": 0.23, "ωB97M-V on a cluster": -0.42}, "agreement": "The slab's 3 methods with dispersion agree on the sign, and span 0.14 eV, or 35% of r²SCAN+rVV10's value. RPBE, without dispersion, has the opposite sign to r²SCAN+rVV10.", "zero_point_term_to_add_eV": {"r²SCAN+rVV10": 0.0}}, {"quantity": "reaction energy before anything leaves", "definition": "The energy of the path's end less that of the reactants apart.", "eV": {"r²SCAN+rVV10": -0.81, "HSE06-D3(BJ)": -0.64, "rev-vdW-DF2": -0.68, "RPBE": 0.13, "ωB97M-V on a cluster": -0.77}, "agreement": "The slab's 3 methods with dispersion agree on the sign, and span 0.17 eV, or 21% of r²SCAN+rVV10's value. RPBE, without dispersion, has the opposite sign to r²SCAN+rVV10.", "zero_point_term_to_add_eV": {"r²SCAN+rVV10": 0.08}}, {"quantity": "desorption energy of what leaves", "definition": "The energy of the products apart less that of the path's end. It includes the surface's relaxation afterwards, and no barrier to it was searched for.", "eV": {"r²SCAN+rVV10": 0.41, "HSE06-D3(BJ)": 0.38, "rev-vdW-DF2": 0.36, "RPBE": 0.1, "ωB97M-V on a cluster": 0.35}, "agreement": "The slab's 3 methods with dispersion agree on the sign, and span 0.05 eV, or 12% of r²SCAN+rVV10's value. RPBE, without dispersion, has the same sign as r²SCAN+rVV10.", "zero_point_term_to_add_eV": {"r²SCAN+rVV10": -0.09}}], "notes": ["Where two minima follow each other on the path, the saddle between them wasn't located. They can differ in conformation or in bonding.", "A separate search over sites and conformers found no product of this equation alone that lies more than 0.05 eV below this path's.", "No rate is given, since the barrier or the vibrations that were calculated don't support one."], "states": {"about": "All of these are r²SCAN+rVV10's, unless a key names another method. An atom's number is its place in the cell, and a bonded neighbour is any atom within about 1.3 times the sum of the covalent radii, which at a saddle can be a mere contact. Energies count from the surface before the step, with any arriving gas far away. An imaginary wavenumber is from DFT's curvature along a direction that the optimiser's model gave, so its size is roughly a lower limit. Stiff vibrations are the harmonic ones above 1300 cm⁻¹, of the atoms around the reacting bonds alone. A slab's gap and edges are those of the whole thin slab at its k-points, surface states and underside included, so they aren't the material's own. Those points omit Γ, so they can overstate even the slab's gap, and serve only to compare states. Where a molecule has no bound empty level, its LUMO is a state of its box. The dipole is the whole cell's, and is positive where its positive end is on top. Bader's charges are left out where their basins were doubtful, and on a slab with covalent bonds between like atoms, where their signs can mislead. Hirshfeld's are on another scale, and are usually several times smaller. ", "in_order": [{"state": "the surface before the step", "is": "a minimum", "lengths_Å": {"Ge54–Si55": 2.48}, "stiff_vibrations_per_cm": [2152, 3798], "bonded_neighbours_Å": {"Ge54": "O80 1.81, Si43 2.40, Si55 2.48, Ge46 2.45", "Si55": "H78 1.49, Si47 2.35, Si48 2.36, Ge54 2.48"}, "hirshfeld_charges_e": {"Ge54": 0.17, "Si55": 0.06}, "gap_eV": {"r²SCAN+rVV10": 1.65, "HSE06-D3(BJ)": 2.04}, "band_edges_from_the_vacuum_eV": {"r²SCAN+rVV10": {"highest_filled": -5.05, "lowest_empty": -3.4}, "HSE06-D3(BJ)": {"highest_filled": -5.27, "lowest_empty": -3.23}}, "dipole_e_Å": 0.0}, {"state": "the first arriving gas", "is": "a molecule of H₂O", "lengths_Å": {"O82–H83": 0.96}, "stiff_vibrations_per_cm": [1629, 3778, 3882], "bonded_neighbours_Å": {"O82": "H83 0.96, H84 0.96", "H83": "O82 0.96"}, "hirshfeld_charges_e": {"O82": -0.31, "H83": 0.15}, "homo_lumo_gap_eV": {"r²SCAN+rVV10": 7.19, "HSE06-D3(BJ)": 7.95}}, {"state": "the second arriving gas", "is": "a molecule of H₂O", "lengths_Å": {"O85–H86": 0.96}, "stiff_vibrations_per_cm": [1629, 3778, 3882], "bonded_neighbours_Å": {"O85": "H86 0.96, H87 0.96", "H86": "O85 0.96"}, "hirshfeld_charges_e": {"O85": -0.31, "H86": 0.15}, "homo_lumo_gap_eV": {"r²SCAN+rVV10": 7.19, "HSE06-D3(BJ)": 7.95}}, {"state": "the adsorbed complex", "is": "a minimum off the path, the lowest that was found with the gas whole, which may lie at another site", "energy_eV": -1.03, "lengths_Å": {"O85–H83": 2.01, "O82–H83": 0.97, "O85–H86": 0.96, "H87–O80": 1.76, "O82–H81": 1.88}, "stiff_vibrations_per_cm": [1601, 1624, 2161, 3332, 3554, 3589, 3817, 3822], "bonded_neighbours_Å": {"O80": "H81 0.98, Ge54 1.82", "H81": "O80 0.98", "O82": "H84 0.96, H83 0.97", "H83": "O82 0.97", "O85": "H86 0.96, H87 0.99", "H86": "O85 0.96", "H87": "O85 0.99"}, "hirshfeld_charges_e": {"O80": -0.29, "H81": 0.11, "O82": -0.25, "H83": 0.12, "O85": -0.26, "H86": 0.15, "H87": 0.1}, "gap_eV": {"r²SCAN+rVV10": 1.65, "HSE06-D3(BJ)": 2.04}, "dipole_e_Å": 0.13}, {"state": "the path's start", "is": "a minimum", "energy_eV": -0.69, "lengths_Å": {"Ge54–O82": 3.37, "O85–H83": 1.97, "Si55–H86": 3.65, "O82–H83": 0.97, "O85–H86": 0.96, "Ge54–Si55": 2.45}}, {"state": "intermediate 1", "is": "a minimum", "energy_eV": 0.48, "lengths_Å": {"Ge54–O82": 1.95, "O85–H83": 1.37, "Si55–H86": 2.18, "O82–H83": 1.08, "O85–H86": 1.02, "Ge54–Si55": 4.02}}, {"state": "the saddle", "is": "a saddle", "energy_eV": 0.48, "lengths_Å": {"Ge54–O82": 1.93, "O85–H83": 1.27, "Si55–H86": 2.1, "O82–H83": 1.14, "O85–H86": 1.05, "Ge54–Si55": 4.12}, "angles_deg": {"H83–O82–Ge54": 130, "Si55–Ge54–O82": 65, "O82–H83–O85": 171, "H86–O85–H83": 94, "O85–H86–Si55": 164, "Ge54–Si55–H86": 69}, "stiff_vibrations_per_cm": [1359, 1528, 1676, 2044, 2370, 3680, 3699, 3734], "bonded_neighbours_Å": {"Ge54": "O80 1.81, O82 1.93, Si43 2.39, Ge46 2.44", "Si55": "H78 1.51, Si47 2.35, Si48 2.36", "O82": "H84 0.97, H83 1.14, Ge54 1.93", "H83": "O82 1.14", "O85": "H87 0.97, H86 1.05", "H86": "O85 1.05"}, "hirshfeld_charges_e": {"Ge54": 0.31, "Si55": -0.07, "O82": -0.2, "H83": 0.11, "O85": -0.19, "H86": 0.07}, "gap_eV": {"r²SCAN+rVV10": 1.67, "HSE06-D3(BJ)": 2.08}, "dipole_e_Å": 0.17}, {"state": "the path's end", "is": "a minimum", "energy_eV": -0.81, "lengths_Å": {"Ge54–O82": 1.77, "O85–H83": 0.96, "Si55–H86": 1.48, "O82–H83": 3.22, "O85–H86": 2.93, "Ge54–Si55": 4.23}, "stiff_vibrations_per_cm": [1619, 2156, 2227, 3446, 3733, 3768, 3818], "bonded_neighbours_Å": {"Ge54": "O82 1.77, O80 1.81, Si43 2.40, Ge46 2.42", "Si55": "H86 1.48, H78 1.49, Si47 2.35, Si48 2.36", "O82": "H84 0.98, Ge54 1.77", "H83": "O85 0.96", "O85": "H83 0.96, H87 0.96", "H86": "Si55 1.48"}, "hirshfeld_charges_e": {"Ge54": 0.3, "Si55": 0.12, "O82": -0.32, "H83": 0.15, "O85": -0.23, "H86": -0.07}, "gap_eV": {"r²SCAN+rVV10": 1.71, "HSE06-D3(BJ)": 2.1}, "dipole_e_Å": 0.0}, {"state": "the surface after the step", "is": "a minimum", "lengths_Å": {"Ge54–O82": 1.8, "Si55–H86": 1.48, "Ge54–Si55": 4.26}, "stiff_vibrations_per_cm": [2157, 2234, 3766, 3775], "bonded_neighbours_Å": {"Ge54": "O82 1.80, O80 1.81, Si43 2.39, Ge46 2.43", "Si55": "H86 1.48, H78 1.49, Si47 2.35, Si48 2.36", "O82": "H84 0.96, Ge54 1.80", "H86": "Si55 1.48"}, "hirshfeld_charges_e": {"Ge54": 0.3, "Si55": 0.12, "O82": -0.31, "H86": -0.07}, "gap_eV": {"r²SCAN+rVV10": 1.72, "HSE06-D3(BJ)": 2.12}, "band_edges_from_the_vacuum_eV": {"r²SCAN+rVV10": {"highest_filled": -4.93, "lowest_empty": -3.21}, "HSE06-D3(BJ)": {"highest_filled": -5.16, "lowest_empty": -3.04}}, "dipole_e_Å": 0.08}, {"state": "the leaving gas", "is": "a molecule of H₂O", "lengths_Å": {"O85–H83": 0.96}, "stiff_vibrations_per_cm": [1637, 3784, 3887], "bonded_neighbours_Å": {"H83": "O85 0.96", "O85": "H87 0.96, H83 0.96"}, "hirshfeld_charges_e": {"H83": 0.15, "O85": -0.31}, "homo_lumo_gap_eV": {"r²SCAN+rVV10": 7.19, "HSE06-D3(BJ)": 7.96}}]}, "structures": {"about": "Positions in Å of the reacting groups and the atoms that hold them, with the vacuum along +z. The minima and saddles are r²SCAN+rVV10's. The slab is periodic in its plane, so two bonded atoms may be printed a cell apart.", "the path's start": "Si43 4.10 9.79 13.88; Ge46 1.28 6.96 13.92; Si47 -1.30 9.61 13.90; Si48 1.45 12.37 13.87; Ge54 2.21 8.88 15.10; Si55 0.47 10.60 15.08; H78 0.06 10.94 16.48; O80 2.51 8.53 16.87; O82 2.72 11.25 17.45; H83 1.94 11.70 17.81; H84 2.60 10.30 17.59; O85 0.55 13.04 18.22; H86 -0.29 12.96 17.76; H87 0.88 13.92 17.99", "the saddle": "Si43 4.17 9.80 13.82; Ge46 1.23 6.91 13.92; Si47 -1.27 9.70 13.98; Si48 1.35 12.33 13.85; Ge54 2.89 8.24 15.10; Si55 -0.03 11.14 15.36; H78 -1.10 12.20 15.50; O80 4.10 7.11 15.83; O82 2.45 8.79 16.89; H83 2.29 9.84 17.32; H84 3.10 8.30 17.43; O85 1.92 10.96 17.78; H86 1.14 11.07 17.10; H87 2.54 11.67 17.56", "the path's end": "Si43 4.13 9.77 13.85; Ge46 1.29 6.91 13.92; Si47 -1.32 9.64 13.94; Si48 1.42 12.40 13.83; Ge54 2.85 8.25 15.19; Si55 -0.14 11.25 15.18; H78 -1.14 12.28 15.57; O80 4.18 7.19 15.82; O82 1.96 8.73 16.65; H83 2.43 11.71 17.77; H84 2.35 9.49 17.13; O85 2.91 10.92 18.04; H86 0.47 10.74 16.43; H87 3.84 11.13 17.86"}, "notes_on_the_results": {"doubts": ["Ge54–Si55 parted between the path's start and intermediate 1, where no saddle was located, so the saddles given are those of other parts of the step.", "Intermediate 1 lies 1.17 eV above the path's start. No path up to it was converged, so a higher saddle may lie there.", "Another proposed path, which might be lower, came to nothing in DFT. It reacted in another way first."]}, "run_times": ["relaxations with the learned potential PET-MAD and D3(BJ) (81 atoms): 46 s on 8 vCPUs (AMD EPYC).", "search for the step's paths with the learned potential PET-MAD and D3(BJ) (87 atoms): 3,768 s on 16 vCPUs (Intel Xeon).", "starts for a second search with the learned potential PET-MAD and D3(BJ) (87 atoms): 328 s on 8 vCPUs (AMD EPYC).", "searches for saddles and their ends with a learned potential, and not DFT (87 atoms): 96 s on one shared H100.", "single points on a second search's paths with the learned potential PET-MAD and D3(BJ) (87 atoms): 93 s on 4 vCPUs (Intel Xeon).", "search for the lowest product with the learned potential PET-MAD and D3(BJ), 2 runs (84 to 87 atoms): 328 to 373 s each on 16 vCPUs (AMD EPYC).", "first guesses at the step's saddles with the learned potential PET-MAD and D3(BJ) (84 atoms): 383 s on 16 vCPUs (AMD EPYC).", "relaxations with a learned potential, and not DFT (84 atoms): 28 s on one shared H100.", "checks of the proposed structures with the learned potential PET-MAD and D3(BJ) (84 atoms): 16 s on 8 vCPUs (AMD EPYC).", "search for adsorbed complexes with the learned potential PET-MAD and D3(BJ), 2 runs (87 atoms): 424 to 577 s each on 16 vCPUs (AMD EPYC, Intel Xeon).", "single points of a molecule or a capped cluster in HSE06-D3(BJ), ωB97M-V, r²SCAN+rVV10, in a triple-zeta basis, in PySCF, 5 runs (24 to 30 atoms): 243 to 457 s each on 16 vCPUs (AMD EPYC).", "single points of a molecule or a capped cluster in HSE06-D3(BJ), ωB97M-V, r²SCAN+rVV10, in a triple-zeta basis, in PySCF, 2 runs (3 atoms): 9 to 12 s each on 8 vCPUs (AMD EPYC)."]}